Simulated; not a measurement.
{"formula": "BaPt2Zn3", "space_group": "P6/mmm", "property": "plasma frequency and Fermi velocity", "method": {"name": "r²SCAN", "program": "The DFT code and BoltzTraP2 26.3.1", "known_error": "In our tests on 28 metals, its plasma frequencies missed the measured ones by 13% in the median and were mostly too high, most of all in the magnets Fe and FeSn, at 1.7 and 2.6 times the measured."}, "notes": ["BoltzTraP2 interpolated the bands from 6256 irreducible k-points. The sums over the Fermi surface are at 300 K, without spin–orbit coupling. The plasma frequency is Drude's, unscreened. All electrons are taken to have one mean free path λ, which isn't calculated. Correlations that make electrons heavier are left out."], "caution": "The crystal's structure or ground state is in some doubt; see the notes after the results.", "values": {"plasma_frequency_eV": 5.42, "rms_fermi_velocity_1e5_m_per_s": 7.61, "resistivity_times_mean_free_path_1e-16_ohm_m2": 13.9, "lowest_plasma_frequency_eV": 4.28, "highest_plasma_frequency_eV": 7.18, "resistivity_times_mean_free_path_along_best_axis_1e-16_ohm_m2": 8.26, "resistivity_times_mean_free_path_along_worst_axis_1e-16_ohm_m2": 21.3}, "structure": {"cell": {"a": 5.854, "c": 3.953}, "sites": [["Ba", "1a", 0, 0, 0], ["Pt", "2c", "1/3", "2/3", 0], ["Zn", "3g", 0.5, 0, 0.5]], "relaxed_in": "r²SCAN", "starting_structure": "a calculated one from the Alexandria database"}, "ground_state": {"method": "r²SCAN", "program": "dft", "energy_above_hull_meV_per_atom": 66, "magnetic_order": "none"}, "notes_on_the_results": {"notes": ["The plasma frequency is 4.28 eV in the ab plane and 7.18 along c, with a root mean square of 5.42. On their own k-mesh, these sums have 0.38 states per eV and atom at the Fermi level.", "The resistivity times λ is 21.3 × 10⁻¹⁶ Ω m² in the ab plane and 8.26 along c, with a harmonic mean of 13.9.", "The remaining notes are on the crystal's structure and ground state.", "The crystal lies 66 meV per atom above another structure of this formula, one from our own calculations in space group Pnma."]}, "run_times": {"this_property": ["r²SCAN single point with band energies, 2 runs (6 atoms, 490 k-points): 22 s (bands at 70 k-points) and 22 s (bands at 144 k-points) on 4 vCPUs (Intel Xeon).", "r²SCAN single point with band energies, 11 runs (6 atoms, 490 k-points): from 7 s (bands at 320 k-points) to 38 s (bands at 2,085 k-points) on 16 vCPUs, summing to 3.1 min.", "BoltzTraP2, band interpolation and Boltzmann transport, 5 runs (6 atoms, 4 bands): from 7 s (70 irreducible k-points) to 60 s (2,304 irreducible k-points) on 4 vCPUs (AMD EPYC), summing to 1.8 min.", "BoltzTraP2, band interpolation and Boltzmann transport (6 atoms, 4 bands, 6,256 irreducible k-points): 4.0 min on 32 vCPUs (AMD EPYC).", "Together these used 3.1 vCPU-hours."]}}